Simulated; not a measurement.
{"formula": "NiRh5Se8", "space_group": "F-43m", "property": "relaxed structure and formation energy", "method": {"name": "r²SCAN", "program": "dft", "known_error": "On compounds other than oxides and halides in our tests, it missed measured formation enthalpies by 0.06 eV per atom and volumes by 1.6% on average. Its competing phases and elements may have used any of our builds. Put on one zero, their energies agreed within 0.13 meV per atom in nine of ten, but about one magnetic run in fifty ended in another state."}, "notes": ["A learned potential took the relaxation's first steps, and DFT finished it. No distortion of lower symmetry was looked for, except any that an order of spins or orbitals brings, so the crystal may be unstable against one.", "The hull is built from a list of measured and predicted phases of these elements, in the same method. Most of those were relaxed by a learned potential and then loosely by DFT, which in a few left the potential's cell as it was.", "In our tests the cohesive energies of 22 transition metals missed by 0.4 eV per atom on average, and a compound carries its elements' errors in proportion.", "The states at the Fermi level are averaged over about 0.1 eV.", "A label such as Rh1 counts that element's sites, in the structure's order.", "The formation energy is relative to ferromagnetic fcc Ni, fcc Rh and trigonal Se.", "Our list of phases has no other structure of this formula, so none was compared.", "This is the lowest state found from five collinear starts."], "caution": "Some of these results are doubtful; see the notes after them.", "structure": {"cell": {"a": 10.239}, "sites": [["Ni", "4a", 0, 0, 0], ["Rh", "4c", 0.25, 0.25, 0.25], ["Rh", "16e", 0.6269, 0.6269, 0.6269], ["Se", "16e", 0.3838, 0.3838, 0.3838], ["Se", "16e", 0.8698, 0.8698, 0.8698]], "relaxed_in": "r²SCAN", "before_relaxation": {"source": "a calculated one from the Alexandria database", "space_group": "F-43m", "cell": {"a": 10.332}, "sites": [["Ni", "4a", 0, 0, 0], ["Rh", "4c", 0.25, 0.25, 0.25], ["Rh", "16e", 0.6271, 0.6271, 0.6271], ["Se", "16e", 0.384, 0.384, 0.384], ["Se", "16e", 0.8695, 0.8695, 0.8695]]}}, "values": {"formation_energy_eV_per_atom": -0.462, "energy_above_hull_meV_per_atom": 28, "cohesive_energy_eV_per_atom": 4.18, "band_gap_eV": 0.0, "states_at_fermi_level_per_eV_per_atom": 0.61, "unenhanced_sommerfeld_coefficient_mJ_per_K2_per_mol_of_atoms": 1.44, "density_g_per_cm3": 7.46, "volume_Å3_per_atom": 19.17, "magnetic_order": "none", "dimensions_of_bonding": 3, "is_polar": false, "nearest_neighbours_Å": {"Ni–Se": 2.31, "Rh–Se": 2.37}, "neighbours": {"Ni": "4 Se at 2.31 Å [NiSe₄ tetrahedron]", "Rh1": "4 Se at 2.37 Å [RhSe₄ tetrahedron]", "Rh2": "6 Se at 2.49 Å [RhSe₆ octahedron, angles 85 to 93°]", "Se1": "4 Rh (1 at 2.37 and 3 at 2.49 Å)", "Se2": "1 Ni at 2.31 Å and 3 Rh at 2.49 Å"}, "shortest_distances_of_other_pairs_Å": {"Rh–Rh": 3.56}, "lowest_mixture_of_other_formulas": [{"formula": "Rh3Se4", "space_group": "C2/m", "share_of_atoms": 0.5, "formation_energy_eV_per_atom": -0.495, "structure_is_by_analogy": true}, {"formula": "NiRh2Se4", "space_group": "Fd-3m", "share_of_atoms": 0.5, "formation_energy_eV_per_atom": -0.484, "structure_is_by_analogy": true}], "energy_above_that_mixture_meV_per_atom": 28}, "notes_on_the_results": {"notes": ["In a separate calculation of its elastic constants at 0 K, a strain lowered the structure's energy, so it came out mechanically unstable. These values are for it undistorted.", "Through its 4 Se, Ni shares corners with 12 Rh. Through its 4 Se, Rh1 shares corners with 12 Rh (Rh–Se–Rh 122°). Through its 6 Se, Rh2 shares edges with 6 Rh, and corners with 3 Ni and 3 Rh (Rh–Se–Rh 122°).", "The NiRh₂Se₄ in the mixture lies 49 meV per atom below a measured form, which is in space group C2/m (COD 1008058)."]}, "run_times": {"relaxation_and_ground_state": ["The learned potential PET-OMat, first guess at the structure, which DFT may not use (14 atoms): 12 s on 4 vCPUs (AMD EPYC).", "r²SCAN single point, 10 runs (14 atoms): from 19 s (6×6×6 k-mesh, light settings) to 2.2 min (7×7×7 k-mesh, spin-polarised) on 4 vCPUs (Intel Xeon), summing to 11 min.", "r²SCAN single point, 2 runs (28 atoms, 108 k-points, spin-polarised, light settings): 30 to 38 s each on 16 vCPUs (AMD EPYC).", "r²SCAN relaxation, 2 runs (14 atoms, 5×5×5 k-mesh, spin-polarised, 5 steps): 17 to 23 s each on 16 vCPUs.", "r²SCAN single point with band energies (14 atoms, 6×6×6 k-mesh, bands at 47 k-points): 9 s on 16 vCPUs (AMD EPYC).", "Together these used 76 vCPU-minutes."]}}